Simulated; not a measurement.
{"formula": "Ba3Y4Te8", "space_group": "C2/m", "property": "electric field gradients and quadrupole couplings", "method": {"name": "r²SCAN+rVV10", "program": "dft", "known_error": "In our tests on 74 crystals, 83 quadrupole couplings of various elements lay typically 10% from the measured ones, and within 25% four times in five, though small ones can be far off."}, "notes": ["The gradients are for atoms at rest. Vzz is the tensor's principal value of largest size. A coupling is the size of eQVzz/h, for the isotope's tabulated quadrupole moment Q (Stone, IAEA, INDC(NDS)-0833, 2021). A site's number counts its element's sites in the structure's order.", "Spin–orbit coupling is left out, which can move the gradients at and beside Te. In our tests it moved some heavy elements' by next to nothing, and Bi's in Bi₂Se₃ by over half."], "caution": "Some of these results are doubtful; see the notes after them.", "structure": {"cell": {"a": 12.983, "b": 13.027, "c": 9.028, "beta": 133.7}, "sites": [["Ba", "2a", 0, 0, 0], ["Ba", "4e", 0.25, 0.25, 0], ["Y", "2b", 0, 0.5, 0], ["Y", "2d", 0, 0.5, 0.5], ["Y", "4f", 0.25, 0.25, 0.5], ["Te", "4g", 0, 0.2618, 0], ["Te", "4h", 0, 0.2589, 0.5], ["Te", "4i", 0.2662, 0, 0.5222], ["Te", "4i", 0.2771, 0, 0.0265]], "relaxed_in": "r²SCAN+rVV10", "starting_structure": "a guess, made by putting other elements into a known structure and scaling its cell"}, "values": {"sites": {"Ba1": {"Vzz_1e21_V_per_m2": -1.57, "asymmetry": 0.19, "Vzz_axis": "at 42° to its shortest bond (to Te)", "isotope": "137Ba", "quadrupole_coupling_size_MHz": 8.93, "highest_NQR_line_MHz": 4.49}, "Ba2": {"Vzz_1e21_V_per_m2": -2.29, "asymmetry": 0.56, "Vzz_axis": "at 63° to its shortest bond (to Te)", "isotope": "137Ba", "quadrupole_coupling_size_MHz": 13.1, "highest_NQR_line_MHz": 6.88}, "Y1": {"Vzz_1e21_V_per_m2": -2.05, "asymmetry": 0.13}, "Y2": {"Vzz_1e21_V_per_m2": -2.46, "asymmetry": 0.94}, "Y3": {"Vzz_1e21_V_per_m2": -0.68, "asymmetry": 0.32}, "Te1": {"Vzz_1e21_V_per_m2": -16.9, "asymmetry": 0.97}, "Te2": {"Vzz_1e21_V_per_m2": 16.7, "asymmetry": 0.92}, "Te3": {"Vzz_1e21_V_per_m2": 10.9, "asymmetry": 0.28}, "Te4": {"Vzz_1e21_V_per_m2": -9.72, "asymmetry": 0.42}}}, "ground_state": {"method": "r²SCAN+rVV10", "program": "dft", "energy_above_hull_meV_per_atom": 133, "magnetic_order": "none"}, "notes_on_the_results": {"notes": ["At Y1, Y2, Y3, Te1, Te2, Te3 and Te4, a coarser mesh of k-points may change the gradient by up to a quarter, or by 0.04 × 10²¹ V/m² where it is small.", "Where the asymmetry is near 1, Vzz's sign and axis say little."]}, "run_times": {"this_property": ["r²SCAN+rVV10 single point with electric field gradients, 2 runs (15 atoms): 39 s (180 k-points) and 82 s (7×7×7 k-mesh) on 16 vCPUs (Intel Xeon)."]}}